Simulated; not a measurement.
{"formula": "SrLaScO4", "space_group": "I4mm", "property": "elastic stiffness", "method": {"name": "r²SCAN, from the stresses under small strains with the atoms relaxed, at 0 K", "program": "dft", "known_error": "In our tests of r²SCAN on semiconductors and insulators without moments, the bulk modulus was typically 6% from the measured one (167 crystals), and the shear modulus 4%, mostly too high (57)."}, "notes": ["The remaining notes are on the crystal's structure and ground state.", "The gap in r²SCAN is typically 20 to 30% too narrow, by our tests."], "caution": "Some of these results are doubtful; see the notes after them.", "values": {"bulk_modulus_GPa": null, "shear_modulus_GPa": null, "young_modulus_GPa": null, "poisson_ratio": null, "elastically_stable": null, "elastic_constants_GPa": null, "density_g_per_cm3": 5.45}, "structure": {"cell": {"a": 4.031, "c": 12.572}, "sites": [["Sr", "2a", 0, 0, 0], ["La", "2a", 0, 0, 0.2851], ["Sc", "2a", 0, 0, 0.6395], ["O", "2a", 0, 0, 0.4684], ["O", "2a", 0, 0, 0.8126], ["O", "4b", 0, 0.5, 0.1506]], "relaxed_in": "r²SCAN", "starting_structure": "a calculated one from the Materials Project"}, "ground_state": {"method": "r²SCAN", "program": "dft", "energy_above_hull_meV_per_atom": 42, "magnetic_order": "none"}, "notes_on_the_results": {"notes": ["A strain of about 1% moves atoms by up to 0.19 Å, too far for the stresses to be taken as linear in it, so there are no reliable elastic constants. The crystal is very soft along that motion, or unstable. Atoms of the site O2, counting that element's sites in the structure's order, move furthest, one of them roughly along a, under the strain ε₂ = +1%, ε₅ = −1.5% (x along a and y in the plane of a and b).", "A linear fit to the stresses all the same gives, in GPa, C₁₁ = 248, C₁₂ = 44.0, C₁₃ = 95.7, C₃₃ = 265, C₄₄ = 62.5, C₆₆ = 62.3 (atoms relaxed under strains of about 1%, x along a and y in the plane of a and b). Hill's mean of those gives a bulk modulus of 136 GPa and a shear modulus of 71.1 GPa. These numbers may be far off, and don't count as results.", "The remaining notes are on the crystal's structure and ground state.", "Another structure of this formula, one from the Materials Project in space group Cmc2_1, lies 9 meV per atom below the crystal."]}, "run_times": {"this_property": ["r²SCAN relaxation in a fixed cell for the elastic constants, 4 runs (7 atoms, 200 k-points): from 24 s (5 steps) to 46 s (8 steps) on 4 vCPUs (AMD EPYC), summing to 2.2 min."]}}